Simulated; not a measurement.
{"formula": "SrSnO3", "space_group": "R-3c", "property": "Seebeck coefficient against doping and temperature", "of": {"carriers": "holes"}, "method": {"name": "Boltzmann equation at a constant relaxation time, on HSE06's bands with spin–orbit coupling, as our own script fitted them to its levels and r²SCAN's", "program": "The DFT code and BoltzTraP2 26.3.1", "known_error": "In our only tests with gaps over 1 eV in r²SCAN, on three oxides and TiCoSb, whose gaps reach 2.2 eV, it fell short of all 14 measured coefficients, typically by a third."}, "notes": ["BoltzTraP2 interpolated the bands from 181 k-points that symmetry leaves distinct, and misses further points near the edges by about 2 meV.", "Each mass is that of one parabolic band with as many holes and the same conductivity or Seebeck coefficient.", "The values without an axis are for grains of all orientations side by side.", "While one sign of carrier conducts, the coefficient depends on how the relaxation time changes with energy, and not on its length. The second set of values has scattering in proportion to the density of states, which in doped crystals missed measurements by more, nearly always falling short, and sometimes had the wrong sign.", "Doping only moves the Fermi level in the static crystal's bands, which is crude at 10²¹ per cm³. Phonon drag and polarons are left out, and whether the crystal can be so doped or so heated isn't calculated.", "The remaining notes are on the crystal's structure and ground state.", "The gap in r²SCAN is typically 20 to 30% too narrow, by our tests."], "caution": "Some of these results are doubtful; see the notes after them.", "values": {"net_doping_per_cm3": [1e+18, 1e+19, 1e+20, 1e+21], "seebeck_coefficient_microvolt_per_K": {"300 K": [681, 483, 289, 124], "600 K": [778, 580, 383, 195], "900 K": [827, 629, 431, 237]}, "seebeck_coefficient_with_scattering_by_density_of_states_microvolt_per_K": {"300 K": [616, 418, 226, 66], "600 K": [710, 512, 315, 132], "900 K": [766, 567, 370, 179]}, "seebeck_coefficient_by_axis_microvolt_per_K": {"a": {"300 K": [678, 480, 286, 121], "600 K": [774, 576, 379, 191], "900 K": [824, 625, 428, 234]}, "c": {"300 K": [686, 488, 293, 130], "600 K": [785, 587, 390, 201], "900 K": [833, 635, 437, 242]}}, "conductivity_over_relaxation_time_1e18_per_ohm_m_s": {"300 K": [0.016, 0.16, 1.6, 15], "600 K": [0.014, 0.14, 1.4, 13], "900 K": [0.011, 0.11, 1.1, 11]}, "conductivity_over_relaxation_time_by_axis_1e18_per_ohm_m_s": {"a": {"300 K": [0.016, 0.16, 1.6, 14], "600 K": [0.013, 0.13, 1.3, 12], "900 K": [0.011, 0.11, 1.0, 9.9]}, "c": {"300 K": [0.017, 0.17, 1.6, 16], "600 K": [0.015, 0.15, 1.5, 14], "900 K": [0.012, 0.12, 1.2, 12]}}, "fermi_level_below_the_valence_band_top_eV": {"300 K": [-0.14, -0.08, -0.02, 0.07], "600 K": [-0.34, -0.22, -0.1, 0.04], "900 K": [-0.57, -0.39, -0.21, -0.02]}, "conductivity_mass_in_electron_masses": {"300 K": [1.7, 1.7, 1.8, 1.9], "600 K": [2.1, 2.1, 2.1, 2.2], "900 K": [2.5, 2.5, 2.5, 2.7]}, "seebeck_mass_in_electron_masses": {"300 K": [4.3, 4.3, 4.3, 4.7], "600 K": [4.5, 4.5, 4.5, 4.6], "900 K": [4.4, 4.4, 4.4, 4.4]}, "highest_power_factor_over_relaxation_time_1e10_W_per_m_K2_s": {"300 K": 23, "600 K": 48, "900 K": 59}, "doping_at_that_power_factor_per_cm3": {"300 K": 1e+21, "600 K": 1e+21, "900 K": 1e+21}, "seebeck_coefficient_at_that_power_factor_microvolt_per_K": {"300 K": 124, "600 K": 195, "900 K": 237}, "gap_of_these_bands_eV": 3.48}, "structure": {"cell": {"a": 5.75, "c": 13.9}, "sites": [["Sr", "6a", 0, 0, 0.25], ["Sn", "6b", 0, 0, 0], ["O", "18e", 0.4389, 0, 0.25]], "relaxed_in": "r²SCAN", "starting_structure": "a calculated one from the Open Quantum Materials Database"}, "ground_state": {"method": "r²SCAN", "program": "dft", "energy_above_hull_meV_per_atom": 0, "magnetic_order": "none"}, "notes_on_the_results": {"notes": ["The bands are r²SCAN's, corrected by a fit to HSE06's own levels at 54 k-points. Near the edges the fit misses a point that is left out of it by about 6 meV, on average.", "The bands have a gap of 3.48 eV, against a gap of 2.57 eV in r²SCAN with spin–orbit coupling.", "Within 0.3 eV of their top, the valence bands have maxima at the zone-boundary point k = (0, 0.5, 1) (3 valleys) and at Γ (one valley, 0.15 eV lower). Here k is in the reciprocal axes of the conventional cell. Valleys with a barrier of under 15 meV between them count as one.", "The highest power factor is sought among the dopings of 10¹⁷ to 10²¹ per cm³ that give the coefficient the carriers' own sign, and leave the Fermi level within 0.5 eV of the gap. At 300, 600 and 900 K it is still rising at one of those limits."]}, "run_times": {"this_property": ["r²SCAN+SOC single point with band energies, 4 runs (10 atoms, 4×4×4 k-mesh): from 5 s (bands at 22 k-points) to 18 s (bands at 127 k-points) on 16 vCPUs, summing to 45 s.", "r²SCAN+SOC single point with band energies (10 atoms, 4×4×4 k-mesh, bands at 6 k-points): 18 s on 4 vCPUs (Intel Xeon).", "Gaussian-process model of a hybrid's correction to the bands, 3 runs: 1 to 2 s each on 4 vCPUs (AMD EPYC), summing to 4 s.", "HSE06+SOC single point with band energies, 2 runs (10 atoms, 3×3×3 k-mesh, light settings): 52 s (bands at 20 k-points) and 2.1 min (bands at 28 k-points) on 16 vCPUs (Intel Xeon).", "BoltzTraP2, band interpolation and Boltzmann transport (10 atoms, 11 bands, 181 irreducible k-points): 7 s on 4 vCPUs (AMD EPYC).", "BoltzTraP2, band interpolation and search for valleys (10 atoms, 11 bands, 181 irreducible k-points): 3 s on 4 vCPUs (AMD EPYC).", "Together these used 61 vCPU-minutes."]}}